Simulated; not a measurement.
{"formula": "Mn3SnO8", "space_group": "R-3m", "property": "refractive index and optical absorption", "method": {"name": "r²SCAN+U by independent particles, moved to HSE06's gap, without excitons, local fields, phonons or spin–orbit coupling", "program": "dft", "known_error": "We have no test on magnets, and in our tests on 54 other crystals with direct gaps over 1.2 eV, it missed the refractive index measured below the gap by 3% on average."}, "notes": ["In a magnet one shift for all transitions is crude, and those within an ion's own shell, which colour many such crystals, are missing.", "The onsets share the error of HSE06's gap. In our tests on 44 magnetic insulators of 3d metals, HSE06 missed the measured gap, mostly an edge of absorption, by 0.7 eV on average, and was usually too wide.", "The remaining notes are on the crystal's structure and ground state.", "In our tests on oxides, the gap in r²SCAN with a U missed measured ones by 0.5 eV on average, and was about as often too wide as too narrow.", "r²SCAN+U can choose the wrong magnetic order, or give one to a crystal that really has none."], "values": {"refractive_index_at_long_wavelengths": 2.27, "electronic_permittivity": 5.13, "refractive_index_at_589_nm": 2.38, "refractive_index_at_589_nm_by_polarisation": {"across c": 2.41, "along c": 2.31}, "birefringence_at_long_wavelengths": 0.085, "birefringence_at_589_nm": 0.108, "abbe_number": 15, "onset_of_direct_absorption_at_1_per_μm_eV": 3.72, "onset_above_band_gap_eV": 0.14, "onset_of_direct_absorption_at_10_per_μm_eV": 4.12, "direct_absorption_at_589_nm_per_μm": 0, "efficiency_of_an_ideal_solar_cell_0.5_μm_thick_by_direct_absorption_percent": 0.5}, "structure": {"cell": {"a": 5.705, "c": 15.181}, "sites": [["Mn", "9d", 0.5, 0, 0.5], ["Sn", "3a", 0, 0, 0], ["O", "6c", 0, 0, 0.2305], ["O", "18h", 0.1519, 0.8481, 0.0953]], "relaxed_in": "r²SCAN+U (U = 1.7 eV on Mn)", "starting_structure": "a calculated one from the Alexandria database"}, "ground_state": {"method": "r²SCAN+U", "program": "dft", "energy_above_hull_meV_per_atom": 143, "magnetic_order": "antiferromagnetic"}, "notes_on_the_results": {"notes": ["Every transition is moved up by 1.19 eV, which makes the least direct gap 3.60 eV, as in HSE06. The band gap in HSE06 is 3.58 eV, and without phonons nothing is absorbed between the two.", "The transition across r²SCAN+U's least direct gap is forbidden or nearly so: its Kane energy 2|p|²/m is under 0.01 eV. The first transition at that point whose mean Kane energy is 1 eV or more lies 0.78 eV higher.", "Some polarisation reaches 1 per μm at 3.71 eV, and at 3.86 eV all of them do, a spread of 0.15 eV. By axis, it is first reached at 3.71 eV across c and 3.86 eV along c.", "Up to 11 eV, the mean ε₂, smoothed by 0.1 eV, has peaks of 6.5 at 4.4 eV, 9.4 at 5.4 eV, 6.7 at 6.7 eV and 2.6 at 10.0 eV.", "The remaining notes are on the crystal's structure and ground state.", "Another structure of this formula, one from the Materials Project in space group P6_3mc, lies 78 meV per atom below the crystal."]}, "run_times": {"this_property": ["HSE06 single point (24 atoms, 32 k-points, spin-polarised): 45 s on 16 vCPUs (Intel Xeon).", "r²SCAN+U single point with independent-particle optics (24 atoms, 200 k-points, 202 bands, k·p interpolation between the k-points, spin-polarised): 3.0 min on 16 vCPUs (Intel Xeon).", "r²SCAN+U single point with independent-particle optics (24 atoms, 200 k-points, 1 k-point for the optics, 63 empty bands, spin-polarised): 39 s on 16 vCPUs (Intel Xeon).", "Together these used 71 vCPU-minutes."]}}